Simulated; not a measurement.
{"formula": "SrClF", "space_group": "P4/nmm", "property": "relaxed structure and ground state", "method": {"name": "r²SCAN", "program": "VASP 6.6.1", "in_general": "The crystal is relaxed with density functional theory in VASP, a plane-wave PAW code, using r²SCAN, a meta-GGA functional, with spin. DFT starts from a learned potential's guess (PET-MAD or PET-OMat) where that lies near the starting structure, and from the starting structure too where the guess goes far. A few collinear magnetic orders are tried wherever a moment survives, and the relaxation keeps the starting symmetry unless such an order lowers it. All this is at 0 K, for perfectly ordered crystals, without zero-point energy, spin–orbit coupling, a Hubbard U or long-range dispersion forces. VASP gives the energies, forces and stresses, and our own optimiser moves the atoms and the cell, with the stress corrected for the finite cutoff."}, "structure": {"origin_choice": 2, "cell": {"a": 4.122, "c": 6.982}, "sites": [["Sr", "2c", 0.25, 0.25, 0.2001], ["Cl", "2c", 0.25, 0.25, 0.6455], ["F", "2a", 0.75, 0.25, 0]], "relaxed_in": "r²SCAN", "starting_structure": "a measured one from the Crystallography Open Database", "before_relaxation": {"space_group": "P4/nmm", "origin_choice": 2, "cell": {"a": 4.126, "c": 6.958}, "sites": [["Sr", "2c", 0.25, 0.25, 0.2015], ["Cl", "2c", 0.25, 0.25, 0.6429], ["F", "2a", 0.75, 0.25, 0]]}}, "values": {"volume_Å3_per_atom": 19.77, "density_g_per_cm3": 3.98, "formation_energy_eV_per_atom": -3.612, "cohesive_energy_eV_per_atom": 4.91, "band_gap_eV": 6.52, "least_direct_gap_eV": 6.52, "magnetic_order": "none"}, "measured": ["Measured at an unlisted temperature: a = 4.126 Å and c = 6.958 Å (Sauvage, Acta Crystallographica B, 1974; COD 9013892). The relaxed volume is 0.1% larger. In the measured cell, the relaxed fractional coordinates put every atom within 0.02 Å of its measured place."], "notes_on_the_results": {"notes": ["Relaxed SrClF: space group P4/nmm, 6 atoms in the primitive cell, 19.77 Å³ per atom, 3.98 g/cm³", "Neighbours: Sr has 4 F at 2.49 Å and 5 Cl at 3.11 Å. Cl has 5 Sr at 3.11 Å. F has 4 Sr at 2.49 Å.", "Formation energy: −3.612 eV per atom, from fcc Sr (space group Fm-3m, ferromagnetic in r²SCAN, unlike the real metal; the moments lower it by about 8 meV per atom), Cl₂ molecules and F₂ molecules.", "Magnetism: no moments survive from a start with parallel spins.", "Band gap (r²SCAN): 6.52 eV, direct, at Γ."]}, "run_times": {"this_calculation": ["VASP, r²SCAN single point, 2 runs (6 atoms): 39 s (150 k-points) and 46 s (75 k-points, spin-polarised, light settings) on 4 vCPUs (AMD EPYC).", "The learned potential PET-OMat, finite-difference Hessian to precondition DFT's relaxation (6 atoms): 9 s on 4 vCPUs (AMD EPYC).", "VASP, r²SCAN relaxation (6 atoms, 75 k-points, 3 steps): 87 s on 4 vCPUs (AMD EPYC).", "VASP, r²SCAN single point with band energies (6 atoms, 72 k-points, bands at 69 k-points): 67 s on 4 vCPUs (AMD EPYC).", "Together these used 17 vCPU-minutes."]}}